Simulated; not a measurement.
{"formula": "BaMoF7", "space_group": "P2_1/m", "property": "a calculation that gave no result", "of": {"calculation": "magnetocrystalline anisotropy", "settings": {"functional": "r2SCAN", "self-consistent": false}}, "method": {"name": "magnetocrystalline anisotropy, for the crystal as relaxed in r²SCAN+U (U = 2.7 eV on Mo)", "program": "dft"}, "notes": ["The remaining notes are on the crystal's structure and ground state.", "The gap in r²SCAN+U may be too narrow, but a U on Mo or W can also open a gap in a crystal that is really a metal.", "r²SCAN+U can choose the wrong magnetic order, or give one to a crystal that really has none.", "A U can give moments to a compound with one d electron that really has none, as it does the metal SrVO₃, and VO₂, whose ions really pair."], "caution": "The crystal's structure or ground state is in some doubt; see the notes after the results.", "structure": {"cell": {"a": 5.006, "b": 7.483, "c": 6.909, "beta": 94.16}, "sites": [["Ba", "2e", 0.0351, 0.25, 0.3015], ["Mo", "2e", 0.4556, 0.25, 0.776], ["F", "2e", 0.1513, 0.25, 0.9329], ["F", "2e", 0.5789, 0.25, 0.5125], ["F", "2e", 0.6144, 0.25, 0.0428], ["F", "4f", 0.1984, 0.0802, 0.6439], ["F", "4f", 0.3272, 0.5408, 0.2062]], "relaxed_in": "r²SCAN+U (U = 2.7 eV on Mo)", "starting_structure": "a guess, made by putting other elements into another crystal's structure, and relaxing or resizing it with learned potentials"}, "ground_state": {"method": "r²SCAN+U", "program": "dft", "energy_above_hull_meV_per_atom": 0, "magnetic_order": "ferromagnetic", "kind_of_order_is_decided_in_this_method": false}, "notes_on_the_results": {"notes": ["The anisotropy is not settled, since second variation couldn't be solved, and self-consistent runs alone aren't made for an order of so low a symmetry. The finest k-mesh has 60 points, with a smearing of 0.05 eV.", "The remaining notes are on the crystal's structure and ground state.", "Learned potentials relaxed some other structures of this formula and put them higher, and DFT didn't calculate them, so one may still be lower.", "The magnetic order is undecided, since the lowest states are too close to rank with confidence.", "The gap depends on the order: in r²SCAN+U and on the same k-points, another state, with opposed spins and no net moment, has a gap that is 0.06 eV wider."]}, "run_times": {"this_calculation": ["r²SCAN single point with force-theorem magnetic anisotropy, stopped by an error (18 atoms, 45 k-points, spin-polarised): 28 s on 16 vCPUs (AMD EPYC).", "r²SCAN single point (18 atoms, 45 k-points, spin-polarised): 37 s on 4 vCPUs (AMD EPYC).", "r²SCAN single point (18 atoms, 60 k-points, spin-polarised): 16 s on 16 vCPUs (AMD EPYC).", "pymatgen, Ewald sums of magnetic dipoles: 2 s on 4 vCPUs (AMD EPYC).", "Together these used 14 vCPU-minutes."]}}